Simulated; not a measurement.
{"formula": "La5Au", "space_group": "Cm", "property": "plasma frequency and Fermi velocity", "method": {"name": "r²SCAN", "program": "The DFT code and BoltzTraP2 26.3.1", "known_error": "In our tests on 28 metals, its plasma frequencies missed the measured ones by 13% in the median and were mostly too high, most of all in the magnets Fe and FeSn, at 1.7 and 2.6 times the measured."}, "notes": ["BoltzTraP2 interpolated the bands from 2018 irreducible k-points. The sums over the Fermi surface are at 300 K, without spin–orbit coupling. The plasma frequency is Drude's, unscreened. All electrons are taken to have one mean free path λ, which isn't calculated. Correlations that make electrons heavier are left out.", "These are the figures of the magnetic order that is given, and can change much with that order."], "caution": "The crystal's structure or ground state is in some doubt; see the notes after the results.", "values": {"plasma_frequency_eV": 2.4, "rms_fermi_velocity_1e5_m_per_s": 2.68, "resistivity_times_mean_free_path_1e-16_ohm_m2": 24.5, "lowest_plasma_frequency_eV": 2.13, "highest_plasma_frequency_eV": 2.61, "resistivity_times_mean_free_path_along_best_axis_1e-16_ohm_m2": 21.9, "resistivity_times_mean_free_path_along_worst_axis_1e-16_ohm_m2": 28.9, "spin_polarisation_of_current_percent": 0}, "structure": {"cell": {"a": 12.888, "b": 3.834, "c": 8.996, "beta": 110.59}, "sites": [["La", "2a", 0, 0, 0], ["La", "2a", 0.0235, 0, 0.4158], ["La", "2a", 0.2918, 0, 0.1494], ["La", "2a", 0.3436, 0, 0.6104], ["La", "2a", 0.6589, 0, 0.7766], ["Au", "2a", 0.6927, 0, 0.3394]], "relaxed_in": "r²SCAN", "starting_structure": "a calculated one from the Alexandria database"}, "ground_state": {"method": "r²SCAN", "program": "dft", "energy_above_hull_meV_per_atom": 42, "magnetic_order": "ferromagnetic"}, "notes_on_the_results": {"notes": ["The plasma frequency is 2.61 eV at 5° from [10−1], 2.44 along b and 2.13 at 17° from [101], with a root mean square of 2.40.", "The resistivity times λ is 21.9 × 10⁻¹⁶ Ω m² at 8° from [10−1], 23.7 along b and 28.9 at 14° from [101], with a harmonic mean of 24.5.", "The mean plasma frequency is 1.70 eV for the majority spin and 1.70 eV for the minority spin, which add in squares. In these sums the two spins have 0.50 and 0.56 states per eV and atom, with root-mean-square velocities of 2.76 and 2.61 × 10⁵ m/s. With one relaxation time, the current's spin polarisation is 0%.", "The remaining notes are on the crystal's structure and ground state.", "Another structure of this formula, one from Alexandria in space group P4/mmm, lies 28 meV per atom below the crystal.", "DFT often gives a metal weak moments that the real one lacks, so this one's may not be real."]}, "run_times": {"this_property": ["r²SCAN single point with band energies, 8 runs (6 atoms, 441 k-points, spin-polarised): from 60 s (bands at 320 k-points) to 3.1 min (bands at 760 k-points) on 16 vCPUs, summing to 15 min.", "BoltzTraP2, band interpolation and Boltzmann transport, 4 runs (6 atoms, 12 bands): from 4 s (109 irreducible k-points) to 18 s (2,018 irreducible k-points) on 4 vCPUs (Intel Xeon), summing to 33 s.", "Together these used 4.0 vCPU-hours."]}}